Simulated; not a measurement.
{"formula": "AgCuGeF6", "space_group": "P-31c", "property": "plasma frequency and Fermi velocity", "method": {"name": "r²SCAN", "program": "The DFT code and BoltzTraP2 26.3.1", "known_error": "In our tests on 28 metals, its plasma frequencies missed the measured ones by 13% in the median and were mostly too high, most of all in the magnets Fe and FeSn, at 1.7 and 2.6 times the measured."}, "notes": ["BoltzTraP2 interpolated the bands from 294 irreducible k-points. The sums over the Fermi surface are at 300 K, without spin–orbit coupling. The plasma frequency is Drude's, unscreened. All electrons are taken to have one mean free path λ, which isn't calculated. Correlations that make electrons heavier are left out.", "The remaining notes are on the crystal's structure and ground state.", "r²SCAN puts Cu's and Ag's filled d levels too high, so such a compound's gap is typically 1 to 2 eV too narrow, and can close."], "caution": "Some of these results are doubtful; see the notes after them.", "structure": {"cell": {"a": 5.477, "c": 9.593}, "sites": [["Ag", "2b", 0, 0, 0], ["Cu", "2c", "1/3", "2/3", 0.25], ["Ge", "2d", "2/3", "1/3", 0.25], ["F", "12i", 0.0566, 0.3994, 0.6431]], "relaxed_in": "r²SCAN", "starting_structure": "a calculated one from the Alexandria database"}, "values": {"plasma_frequency_eV": 0.5, "rms_fermi_velocity_1e5_m_per_s": 1.38, "resistivity_times_mean_free_path_1e-16_ohm_m2": 533, "lowest_plasma_frequency_eV": 0.49, "highest_plasma_frequency_eV": 0.5, "resistivity_times_mean_free_path_along_best_axis_1e-16_ohm_m2": 506, "resistivity_times_mean_free_path_along_worst_axis_1e-16_ohm_m2": 598}, "ground_state": {"method": "r²SCAN", "program": "dft", "energy_above_hull_meV_per_atom": 99, "magnetic_order": "none"}, "notes_on_the_results": {"notes": ["The plasma frequency is 0.50 eV in the ab plane and 0.49 along c, with a root mean square of 0.50. On their own k-mesh, these sums have 0.069 states per eV and atom at the Fermi level.", "The resistivity times λ is 506 × 10⁻¹⁶ Ω m² in the ab plane and 598 along c, with a harmonic mean of 533.", "In this method it has few carriers, whose number rests on a slight overlap of the bands, so these figures are only rough."]}, "run_times": {"this_property": ["r²SCAN single point with band energies, 5 runs (18 atoms, 196 k-points): from 9 s (bands at 50 k-points) to 22 s (bands at 320 k-points) on 16 vCPUs (AMD EPYC), summing to 86 s.", "BoltzTraP2, band interpolation and Boltzmann transport, 3 runs (18 atoms): from 4 s (5 bands, 112 irreducible k-points) to 7 s (6 bands, 294 irreducible k-points) on 4 vCPUs (Intel Xeon), summing to 16 s.", "Together these used 24 vCPU-minutes."]}}